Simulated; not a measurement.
{"material": "amorphous Zn₆₄Sn₂₆Ga₁₀ oxide", "family": "amorphous oxide semiconductors", "design": {"base": "Zn", "second": "Sn", "second_percent": 26, "third": "Ga", "third_percent": 10, "fourth": null, "fourth_percent": 0}, "nominal_atomic_percent": {"Ga": 4.33, "O": 56.71, "Sn": 11.26, "Zn": 27.71}, "method": "One cell of this glass, which learned potentials quenched from the melt and DFT then relaxed. One cell's values scatter about the glass's. Springs kept the hot anions from pairing. So fast a quench leaves more disorder than a real glass has, and the composition may really crystallise or unmix. VASP then calculated the cells in r²SCAN+rVV10 at one k-point, without spin. A cell counts as relaxed if no force is over 0.15 eV/Å. A learned potential proposes how the ions follow a strain or a field, and directions in which it slides are pinned. That can leave one cell's modulus a fifth too high. The moduli are Voigt's averages, an upper bound. Neighbours are counted within 1.32 times the cation's usual distance to its three nearest anions, and their means are over the cations. The mean bond length averages each kind of bond's median. The formation energy is from the elements' crystals and molecules, whose runs had their own cutoff and k-meshes, with no correction. The electrons' responses are plain r²SCAN's. ε∞ is from our DFT code, by perturbation theory on a 3×3×3 mesh, with the cells as VASP had relaxed them. The ions' part of κ is VASP's, with Born charges from a finite field at one k-point. The spectrum is VASP's, of independent electrons on a 3×3×3 mesh, with the empty bands raised by HSE06's shift. Tauc's line is fitted where α is 30,000 to 200,000 per cm, and no gap is given where it ends well below the cells' lowest transitions. The index is at 633 nm, from our DFT code's ε∞, with that spectrum's dispersion.", "check_against_measurements": {"summary": "Against measurements on dense films and bulk glasses of oxides and oxynitrides, this method's mean error, and its root-mean-square error in a change, were: density 1% low and 5% (45 cases); Young's modulus 18% low and 21% (29 cases); index 1% high and 3% (34 cases); dielectric constant κ 3% low and 37% (76 cases); Tauc gap 13% low and 23% (31 cases, and 1 with no value). Over amorphous materials of all sorts, they were 1% high and 2% for 50 bond lengths, and 1% high and 13% for 53 coordination numbers. No formation energy or thermal conductivity was compared. Those cases had ε∞ from VASP's finite field at one k-point, so the index and κ with our DFT code's ε∞ haven't been compared with measurements.", "properties": {"density": {"bar": "met", "least_change_taken_as_resolved": "12%"}, "Young's modulus": {"bar": "missed, with an error in a change of 21% (23% among films), against a bar of 11% and 64% for predicting no change", "least_change_taken_as_resolved": "26%"}, "refractive index": {"bar": "missed, with an error in a change of 4.1% among films, against a bar of 3.5% and 19% for predicting no change", "least_change_taken_as_resolved": "7%"}, "dielectric constant κ": {"bar": "missed, with an error in a change of 37% (45% among films), against a bar of 15% and 90% for predicting no change", "least_change_taken_as_resolved": "57%"}, "mean bond length": {"bar": "missed, with an error in a change of 2.7% among films, against a bar of 2% and 22% for predicting no change", "least_change_taken_as_resolved": "4%"}, "mean coordination number": {"bar": "missed, with an error in a change of 13% (15% among films), against a bar of 10% and 69% for predicting no change", "least_change_taken_as_resolved": "17%"}}}, "atoms_in_the_cell": {"Ga": 4, "O": 55, "Sn": 11, "Zn": 27}, "density_g_per_cm3": 5.962, "youngs_modulus_gpa": 105.626, "mean_coordination": 4.619, "mean_bond_length_angstrom": 2.0, "formation_energy_ev_per_atom": -1.67, "static_dielectric_constant": 15.994, "refractive_index": 2.131, "bulk_modulus_gpa": 114.082, "shear_modulus_gpa": 39.246, "electronic_dielectric_constant": 4.271, "hse06_gap_between_levels_at_gamma_ev": 2.314, "failures": [], "structure_from_the_learned_potential": {"cubic_cell_side_angstrom": 10.579, "positions_angstrom": {"Ga": [[7.298, 0.516, 7.942], [3.155, 6.873, 2.525], [3.571, 9.017, 0.213], [5.424, 1.016, 5.221]], "O": [[8.574, 1.641, 6.925], [9.836, 8.987, 0.069], [6.565, 10.578, 4.072], [0.578, 1.759, 6.29], [4.413, 2.774, 10.408], [4.692, 3.213, 2.513], [9.333, 1.701, 9.729], [2.618, 7.679, 0.917], [9.287, 9.923, 4.466], [3.583, 1.011, 4.828], [3.62, 8.301, 3.751], [3.751, 0.645, 2.157], [8.864, 2.297, 4.038], [1.137, 7.289, 8.342], [7.248, 3.581, 1.185], [1.204, 9.512, 2.932], [9.84, 0.609, 1.69], [5.648, 0.693, 7.015], [6.933, 7.101, 5.232], [1.199, 4.723, 6.122], [5.232, 9.017, 5.841], [2.781, 10.341, 7.619], [2.258, 10.259, 0.05], [1.584, 3.227, 3.455], [7.125, 0.727, 1.563], [7.356, 4.892, 3.495], [0.109, 4.264, 8.556], [6.029, 2.774, 5.034], [6.34, 7.244, 8.237], [4.576, 5.191, 5.415], [9.259, 7.479, 3.15], [9.087, 6.771, 8.201], [8.248, 9.668, 6.971], [10.189, 3.728, 1.301], [6.568, 1.819, 9.063], [2.878, 5.292, 9.305], [9.949, 4.737, 3.84], [3.283, 2.934, 7.418], [2.699, 5.163, 1.685], [5.171, 6.148, 10.454], [1.491, 6.615, 3.479], [8.023, 4.695, 9.525], [4.373, 8.483, 9.161], [4.875, 6.241, 3.123], [7.582, 7.113, 0.623], [1.588, 2.097, 9.95], [5.239, 9.079, 0.982], [8.405, 4.768, 6.281], [0.156, 6.168, 0.773], [10.017, 7.043, 5.641], [7.408, 9.705, 9.42], [3.521, 7.074, 6.822], [1.009, 9.313, 5.676], [5.602, 4.701, 7.957], [10.531, 10.151, 8.152]], "Sn": [[0.875, 4.917, 2.448], [9.991, 0.023, 6.281], [6.313, 8.154, 10.121], [8.428, 0.596, 3.151], [8.559, 6.101, 4.539], [7.441, 5.609, 7.851], [5.482, 4.397, 3.833], [0.108, 5.942, 7.254], [4.442, 6.335, 8.496], [0.32, 8.199, 4.129], [4.772, 7.246, 5.053]], "Zn": [[9.818, 4.88, 10.243], [6.845, 5.347, 0.577], [8.592, 0.062, 0.12], [7.806, 2.828, 10.032], [0.662, 9.715, 1.156], [5.037, 2.763, 8.387], [0.358, 3.274, 4.958], [8.644, 3.642, 2.592], [3.06, 4.529, 6.265], [2.025, 8.553, 7.167], [9.973, 2.483, 8.032], [2.548, 1.338, 6.483], [7.858, 2.932, 5.635], [1.47, 0.324, 8.969], [3.165, 2.245, 3.224], [7.175, 9.027, 5.536], [2.018, 3.598, 8.792], [5.816, 2.267, 1.159], [9.35, 7.507, 1.21], [3.138, 1.449, 0.444], [5.53, 10.346, 2.368], [4.587, 9.659, 7.515], [2.887, 10.069, 3.677], [3.947, 4.571, 0.415], [9.361, 8.665, 8.697], [0.061, 2.027, 0.586], [1.635, 6.662, 10.163]]}}, "structure_relaxed_by_dft": {"cubic_cell_side_angstrom": 10.562, "positions_angstrom": {"Ga": [[7.289, 0.51, 7.944], [3.151, 6.869, 2.514], [3.567, 9.013, 0.214], [5.413, 1.007, 5.207]], "O": [[8.55, 1.644, 6.923], [9.82, 8.979, 0.071], [6.58, 10.547, 4.077], [0.568, 1.758, 6.289], [4.403, 2.771, 10.37], [4.666, 3.229, 2.47], [9.323, 1.688, 9.705], [2.592, 7.686, 0.919], [9.291, 9.906, 4.459], [3.57, 1.02, 4.811], [3.617, 8.296, 3.745], [3.775, 0.647, 2.144], [8.88, 2.297, 4.046], [1.135, 7.282, 8.33], [7.228, 3.551, 1.192], [1.206, 9.502, 2.933], [9.84, 0.612, 1.702], [5.637, 0.717, 7.011], [6.912, 7.078, 5.246], [1.183, 4.705, 6.1], [5.213, 9.015, 5.832], [2.782, 10.334, 7.615], [2.254, 10.259, 0.05], [1.571, 3.221, 3.449], [7.123, 0.713, 1.564], [7.343, 4.904, 3.466], [0.106, 4.265, 8.542], [6.032, 2.758, 4.968], [6.325, 7.231, 8.215], [4.569, 5.176, 5.389], [9.228, 7.488, 3.153], [9.07, 6.756, 8.188], [8.237, 9.647, 6.958], [10.167, 3.726, 1.296], [6.544, 1.785, 9.095], [2.873, 5.288, 9.29], [9.925, 4.737, 3.832], [3.281, 2.929, 7.394], [2.685, 5.156, 1.68], [5.166, 6.131, 10.435], [1.487, 6.612, 3.483], [7.997, 4.685, 9.508], [4.362, 8.467, 9.145], [4.879, 6.242, 3.097], [7.571, 7.087, 0.63], [1.583, 2.107, 9.928], [5.235, 9.044, 0.996], [8.399, 4.759, 6.262], [0.149, 6.164, 0.781], [10.001, 7.035, 5.636], [7.397, 9.675, 9.408], [3.512, 7.051, 6.8], [1.018, 9.305, 5.675], [5.592, 4.683, 7.924], [10.512, 10.132, 8.143]], "Sn": [[0.867, 4.915, 2.45], [9.975, 0.02, 6.276], [6.303, 8.127, 10.107], [8.429, 0.598, 3.152], [8.542, 6.099, 4.53], [7.428, 5.6, 7.83], [5.474, 4.396, 3.799], [0.113, 5.932, 7.241], [4.431, 6.315, 8.475], [0.319, 8.194, 4.128], [4.763, 7.237, 5.043]], "Zn": [[9.791, 4.876, 10.231], [6.83, 5.322, 0.602], [8.579, 0.062, 0.128], [7.803, 2.82, 10.015], [0.679, 9.687, 1.151], [5.032, 2.744, 8.368], [0.319, 3.247, 4.939], [8.626, 3.633, 2.587], [3.045, 4.511, 6.23], [2.038, 8.541, 7.16], [9.972, 2.481, 8.015], [2.536, 1.338, 6.469], [7.84, 2.931, 5.633], [1.461, 0.335, 8.955], [3.155, 2.25, 3.21], [7.158, 9.01, 5.533], [2.024, 3.6, 8.771], [5.793, 2.23, 1.144], [9.331, 7.505, 1.215], [3.135, 1.454, 0.433], [5.537, 10.297, 2.387], [4.589, 9.655, 7.521], [2.882, 10.064, 3.678], [3.945, 4.556, 0.428], [9.348, 8.643, 8.694], [0.067, 2.026, 0.59], [1.625, 6.65, 10.149]]}}, "run_times": ["r²SCAN response to a field in our DFT code, 4 runs (97 atoms): 25 to 32 s each on one H100."]}